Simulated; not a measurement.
{"formula": "TmPO4", "space_group": "I4_1/amd", "property": "the phonon spectrum, its stability, and the vibrational entropy and zero-point energy", "method": {"name": "harmonic phonons, starting from the crystal as relaxed in r²SCAN", "program": "dft", "settings": {"functional": "PBEsol"}, "run_in": "PBEsol", "as_run": ["The crystal was first relaxed again in that method, from 11.47 to 11.43 Å³ per atom.", "The LO–TO splitting is from Born charges and ε∞ found by perturbation theory with PBEsol."], "by_quantity": ["standard entropy: PBEsol, harmonic, at 298 K, on the crystal relaxed again in that", "heat capacity: PBEsol, harmonic, at constant volume, at 298 K, on the crystal relaxed again in that", "highest phonon at Γ without LO–TO splitting: PBEsol, harmonic, on the crystal relaxed again in that"], "in_general": "Force constants come from frozen waves, after relaxing the crystal again if the functional is another, and the LO–TO splitting from Born charges. Anharmonicity is left out, so a structure that heat keeps stable can have imaginary modes. Soft modes depend strongly on the cell, and therefore on the functional. Nine in ten simple crystals' entropies lie within 6% of measured ones (76 tests; CRC Handbook; Robie and Hemingway, 1995). The DFT code gives the forces and Born charges. Our own scripts find the force constants and frequencies at the calculated wavevectors. phonopy interpolates between them, and the scripts sum over its modes.", "caveats": ["Our PAW files hold the 4f electrons of Tm in the core, as those of a trivalent ion, so its 4f moments and levels are left out unless a method treats that shell by name."]}, "notes": ["Harmonic phonons with PBEsol, by frozen waves at 4 distinct wavevectors, interpolated by phonopy from a superlattice that is at least 11 Å across. The crystal was first relaxed again in that method, from 11.47 to 11.43 Å³ per atom. The LO–TO splitting is from Born charges and ε∞ found by perturbation theory with PBEsol.", "Dispersion: every mode's frequency in cm⁻¹ along three lines from Γ, in the reciprocal axes of the conventional cell, up to the wave that doubles the primitive cell. A point with * is interpolated. At ζ = 0 the modes have the field of a long wave along that line."], "values": {"has_no_imaginary_phonon_by_PBEsol": true, "lowest_optical_phonon_at_Γ_(negative_if_imaginary)_by_PBEsol_in_cm⁻¹": 115, "highest_phonon_at_Γ_without_the_LO_shift_by_PBEsol_in_cm⁻¹": 1048, "lowest_phonon_among_the_waves_that_double_the_cell_(negative_if_imaginary)_by_PBEsol_in_cm⁻¹": 62, "most_imaginary_phonon_(negative_or_0_if_there_is_none)_by_PBEsol_in_cm⁻¹": 0, "top_of_the_phonon_spectrum_by_PBEsol_in_cm⁻¹": 1169, "mean_phonon_frequency_by_PBEsol_in_cm⁻¹": 471, "ratio_of_the_lowest_phonon_gap's_upper_edge_to_its_lower_(1_if_there_is_no_gap)_by_PBEsol": 1.17, "zero-point_energy_by_PBEsol_in_meV_per_atom": 87.5, "vibrational_entropy_at_298_K_by_PBEsol_in_J/(K·mol_of_atoms)": 16.7, "harmonic_heat_capacity_at_298_K_by_PBEsol_in_J/(K·mol_of_atoms)": 16.7}, "structure": {"origin_choice": 2, "cell": {"a": 6.803, "c": 5.947}, "sites": [["Tm", "4a", 0, 0.75, 0.125], ["P", "4b", 0, 0.25, 0.375], ["O", "16h", 0, 0.0735, 0.2129]], "relaxed_in": "r²SCAN", "starting_structure": "a measured one from the Crystallography Open Database"}, "notes_on_the_results": {"notes": ["Structure in PBEsol: {\"group\": \"I4_1/amd\", \"origin\": 2, \"cell\": {\"a\": 6.799, \"c\": 5.933}, \"sites\": [[\"Tm\", \"4a\", 0, 0.75, 0.125], [\"P\", \"4b\", 0, 0.25, 0.375], [\"O\", \"16h\", 0, 0.0728, 0.2113]]} Neighbours: Tm has 8 O (4 at 2.25 and 4 at 2.33 Å) [distorted TmO₈ triangular dodecahedron]. P has 4 O at 1.55 Å. O has 1 P at 1.55 Å and 2 Tm at 2.25 and 2.33 Å. The shortest Tm–Tm distance is 3.71 Å.", "Stability: no mode is imaginary at the wavevectors that were calculated, and the interpolation finds none between them, though it can miss a weak instability to a uniform strain.", "At Γ the optical modes are at 115, 131 (×2), 140, 183 (×2), 200 (×2), 231, 264, 297 (×2), 309, 310, 335 (×2), 399, 469, 491 (×2), 543, 552 (×2), 610, 633, 965, 973 (×2), 980, 1005 (×2), 1045 and 1048 cm⁻¹. That is without the field of a longitudinal wave, with which the highest is 1169 cm⁻¹. No mode elsewhere is higher.", "On the zone's boundary, where a wave doubles the cell, the lowest mode at each point is 62 cm⁻¹ at q = (0, 0, 1), 82 cm⁻¹ at q = (1/2, 0, 1/2) and 104 cm⁻¹ at q = (1/2, 1/2, 0). The softest has 76% of its kinetic energy on Tm and 16% on O, and moves the atoms mostly perpendicular to c. Tm moves furthest. Here q is in the reciprocal axes of the conventional cell.", "Branches, with each element's share of their kinetic energy: 20 from 0 to 399 cm⁻¹ (60% O, 30% Tm, 10% P); 6 from 469 to 557 cm⁻¹ (83% O, 16% P); 2 from 610 to 657 cm⁻¹ (72% O, 27% P); 8 from 957 to 1169 cm⁻¹ (70% O, 30% P). The widest gap between them spans 300 cm⁻¹. The lowest gap runs from 399 to 469 cm⁻¹, and the frequency of its upper edge is 1.17 times that of its lower edge.", "The mean frequency is 471 cm⁻¹. By element it is 145 for Tm, 640 for P and 510 for O. At 298 K the root-mean-square displacement along one axis, averaged over all directions, is 0.060 Å for Tm, 0.058 Å for P and 0.080 Å for O.", "The zero-point energy is 87.5 meV per atom, and the vibrational free energy, with it, is 65 meV per atom at 298 K, −11 at 600 K and −162 at 1000 K. At 298 K the entropy is 16.7 and the heat capacity at constant volume 16.7 J/(K·mol of atoms), which is 67% of 3R. These leave out anharmonicity and thermal expansion.", "Along (ζ, 0, 0), ζ = 0: 0 (×3), 115, 131 (×2), 140, 183 (×2), 200, 231, 264, 266, 297 (×2), 309, 310, 335, 350, 399, 469, 491, 508, 543, 552 (×2), 610, 633, 965, 973, 980, 1004 (×2), 1045, 1048, 1101; ζ = 1/2*: 46, 89, 122, 134, 134, 136, 165, 192, 202, 203, 219, 235, 274, 286, 300, 306, 310, 321, 340, 376, 494, 496, 512, 530, 538, 556, 622, 635, 963, 969, 971, 1000, 1012, 1043, 1064, 1096; ζ = 1: 62 (×2), 117 (×2), 144 (×2), 196 (×2), 211 (×2), 217 (×2), 283 (×2), 304 (×2), 316 (×2), 345 (×2), 489 (×2), 511 (×2), 557 (×2), 629 (×2), 964 (×2), 967 (×2), 1021 (×2), 1093 (×2).", "Along (ζ, ζ, 0), ζ = 0: as above; ζ = 1/4*: 67, 74, 89, 126, 126, 144, 147, 192, 195, 200, 224, 250, 268, 293, 299, 302, 318, 328, 339, 387, 487, 503, 517, 531, 537, 551, 618, 632, 962, 974, 977, 998, 1027, 1048, 1048, 1093; ζ = 1/2: 104 (×2), 122 (×2), 143 (×2), 182 (×2), 208 (×2), 220 (×2), 280 (×2), 307 (×2), 310 (×2), 358 (×2), 510 (×2), 519 (×2), 538 (×2), 627 (×2), 965 (×2), 987 (×2), 1049 (×2), 1066 (×2).", "Along (0, 0, ζ), ζ = 0: 0 (×3), 115, 131 (×2), 140, 183 (×2), 200 (×2), 231, 297 (×2), 309, 310, 335 (×2), 369, 399, 469, 491 (×2), 543, 552 (×2), 633, 644, 965, 973 (×2), 980, 1004 (×2), 1048, 1169; ζ = 1/2*: 79 (×2), 115 (×2), 146, 158, 170, 177 (×2), 206 (×2), 240, 288, 298 (×2), 307, 321, 345 (×2), 382, 476, 496 (×2), 508, 541 (×2), 641, 657, 970, 971, 979 (×2), 1000 (×2), 1035, 1160; ζ = 1: 62 (×2), 117 (×2), 144 (×2), 196 (×2), 211 (×2), 217 (×2), 283 (×2), 304 (×2), 316 (×2), 345 (×2), 489 (×2), 511 (×2), 557 (×2), 629 (×2), 964 (×2), 967 (×2), 1021 (×2), 1093 (×2)."]}, "run_times": {"this_calculation": ["PBEsol single point, 30 runs: from 2 s (12 atoms, 4×4×4 k-mesh) to 11 s (24 atoms, 32 k-points) on 4 vCPUs (AMD EPYC), summing to 4.0 min.", "PBEsol relaxation (12 atoms, 4×4×4 k-mesh, 6 steps): 8 s on 4 vCPUs (AMD EPYC).", "PBEsol single point with band energies, 2 runs (12 atoms, 4×4×4 k-mesh): 2 s (bands at 3 k-points) and 4 s (bands at 50 k-points) on 4 vCPUs (AMD EPYC).", "PBEsol DFPT permittivity and Born charges with their ground state (12 atoms, 4×4×4 k-mesh): 21 s on 4 vCPUs (AMD EPYC).", "phonopy, phonon spectrum and thermal properties from given force constants (12 atoms): 11 s on 4 vCPUs (Intel Xeon).", "phonopy, phonon dispersion from given force constants (12 atoms): 1 s on 4 vCPUs (Intel Xeon).", "Together these used 19 vCPU-minutes."]}}